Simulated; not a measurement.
{"formula": "CuInSe2", "space_group": "I-42m", "property": "effective masses", "method": {"name": "r²SCAN+rVV10 without spin–orbit coupling or phonons, as the bare bands' conductivity masses, averaged over each edge's carriers at 300 K", "program": "The DFT code and BoltzTraP2 26.3.1", "known_error": "In our tests against HSE06 with spin–orbit coupling, r²SCAN's mean masses were 8% off for the electrons of 12 semiconductors and 13% off for the holes of nine, which were mostly too light."}, "notes": ["A carrier's mass is the harmonic mean over directions.", "The distance to the next band is the least at one k-point, among the states within 0.1 eV of the edge.", "Coordinates of k are in the reciprocal axes of the conventional cell.", "The remaining notes are on the crystal's structure and ground state.", "r²SCAN+rVV10 puts Cu's and Ag's filled d levels too high, so such a compound's gap is typically 0.6 to 1.1 eV too narrow, and can close."], "values": {"electron_mass_mₑ": 0.27, "electron_masses_by_direction_mₑ": {"in the ab plane": 0.26, "along c": 0.29}, "electron_density_of_states_mass_mₑ": 0.26, "effective_density_of_conduction_states_at_300_K_per_cm3": 3.3e+18, "conduction_bottom_at": "Γ", "distance_to_the_next_conduction_band_eV": 1.39, "hole_mass_mₑ": 2.7, "hole_masses_by_direction_mₑ": {"in the ab plane": 4.5, "along c": 1.5}, "hole_density_of_states_mass_mₑ": 6.5, "effective_density_of_valence_states_at_300_K_per_cm3": 4.2e+20, "valence_top_at": "near k = (0.33, 0, 1)", "distance_to_the_next_valence_band_eV": 0.49}, "measured": ["Measured on CuInSe2 (chalcopyrite, I-42d): electron mass 0.09 m_e.", "Measured on CuInSe2 (chalcopyrite, I-42d): electron mass 0.08 m_e (Shubnikov-de Haas effect).", "Measured on CuInSe2 (I-42d): electron mass 0.09 m_e (approximate).", "Measured on CuInSe2 (I-42d): electron mass 0.077 m_e (Shubnikov-de Haas oscillations).", "Measured on CuInSe2 (chalcopyrite, I-42d): electron mass 0.09 m_e (300 K, Faraday effect).", "Measured on CuInSe2 (chalcopyrite, I-42d): hole mass 0.72 m_e (Burstein-Moss shift).", "Measured on CuInSe2 (chalcopyrite, I-42d): hole mass 0.71 m_e (300 K).", "Measured on CuInSe2 (chalcopyrite, I-42d): hole mass 0.7 m_e.", "Measured on CuInSe2 (chalcopyrite, I-42d): hole mass 0.73 m_e."], "structure": {"cell": {"a": 5.754, "c": 12.373}, "sites": [["Cu", "4e", 0, 0, 0.1001], ["In", "4d", 0, 0.5, 0.25], ["Se", "8i", 0.2231, 0.2231, 0.3831]], "relaxed_in": "r²SCAN+rVV10", "starting_structure": "a calculated one from the Open Quantum Materials Database"}, "ground_state": {"method": "r²SCAN+rVV10", "program": "dft", "energy_above_hull_meV_per_atom": 92, "magnetic_order": "none"}, "notes_on_the_results": {"notes": ["The remaining notes are on the crystal's structure and ground state.", "The crystal lies 92 meV per atom above another structure of this formula, a measured one (COD 1563481) in space group I-42d."]}, "run_times": {"this_property": ["r²SCAN+rVV10 single point with band energies, 3 runs (8 atoms, 75 k-points): from 11 s (bands at 1 k-point) to 23 s (bands at 51 k-points) on 4 vCPUs (AMD EPYC), summing to 48 s.", "r²SCAN+rVV10 single point with band energies, 4 runs (8 atoms, 75 k-points): from 16 s to 52 s (both of those: bands at 320 k-points) on 16 vCPUs (AMD EPYC), summing to 1.8 min.", "BoltzTraP2, band interpolation and Boltzmann transport (8 atoms, 3 bands, 446 irreducible k-points): 16 s on 4 vCPUs (AMD EPYC).", "Together these used 33 vCPU-minutes."]}}